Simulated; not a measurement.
{"material": "amorphous Ge₄₁Sb₂₅Se₃₄", "family": "selector and phase-change alloys", "design": {"base": "Ge", "second": "Se", "second_percent": 34, "third": "Sb", "third_percent": 25, "fourth": null, "fourth_percent": 0}, "nominal_atomic_percent": {"Ge": 41.0, "Sb": 25.0, "Se": 34.0}, "method": "One cell of this glass, which learned potentials quenched from the melt and DFT then relaxed. One cell's values scatter about the glass's. The melts were cooled under a load, which was chosen to bring six trial glasses near their measured densities. So fast a quench leaves more disorder than a real glass has, and the composition may really crystallise or unmix. VASP then calculated the cells in r²SCAN+rVV10 at one k-point, without spin. A cell counts as relaxed if no force is over 0.15 eV/Å. A learned potential proposes how the ions follow a strain or a field, and directions in which it slides are pinned. That can leave one cell's modulus a fifth too high. The moduli are Voigt's averages, an upper bound. Neighbours are counted within 0.4 Å of the sum of their covalent radii but not across four-membered rings, and their means are over the atoms. The mean bond length averages each kind of bond's median. The formation energy is from the elements' crystals and molecules, whose runs had their own cutoff and k-meshes, with no correction. The electrons' responses are plain r²SCAN's. The spectrum is of independent electrons on a finer mesh, with the empty bands raised by HSE06's shift. Tauc's line is fitted where α is 100,000 to 400,000 per cm. The index is at 1550 nm, from that spectrum alone. The index leaves out the defects' absorption, below the Tauc gap or under 0.25 eV in r²SCAN. A nearly gapless cell's index can be a fifth from the others'.", "check_against_measurements": {"summary": "Against measurements on chalcogenide films and glasses, this method's mean error, and its root-mean-square error in a change, were: density 3% low and 4% (32 cases, and 1 with no value); Young's modulus 14% low and 20% (32 cases); index 7% high and 11% (18 cases); dielectric constant κ 4% high and 24% (8 cases, and 2 with no value); Tauc gap 22% low and 29% (27 cases). Over amorphous materials of all sorts, they were 1% high and 2% for 50 bond lengths, and 1% high and 13% for 53 coordination numbers. Between like materials the Tauc gap did no better than predicting no change. There were too few cases to judge dielectric constant κ. No formation energy or thermal conductivity was compared.", "properties": {"density": {"bar": "met", "least_change_taken_as_resolved": "10%"}, "Young's modulus": {"bar": "missed, with an error in a change of 20%, against a bar of 13% and 44% for predicting no change", "least_change_taken_as_resolved": "22%"}, "refractive index": {"bar": "missed, with an error in a change of 11%, against a bar of 3.5% and 22% for predicting no change", "least_change_taken_as_resolved": "13%"}, "mean bond length": {"bar": "missed, with an error in a change of 2.7% among films, against a bar of 2% and 22% for predicting no change", "least_change_taken_as_resolved": "4%"}, "mean coordination number": {"bar": "missed, with an error in a change of 13% (15% among films), against a bar of 10% and 69% for predicting no change", "least_change_taken_as_resolved": "17%"}}, "failed": {"Tauc gap, between like materials": "an error in a change of 29%, against a bar of 9% and 24% for predicting no change"}}, "doubts": ["Its gap in r²SCAN is under 0.25 eV on the spectrum's finer mesh, and defect levels often inflate such a cell's ε∞, which here is 17.2."], "atoms_in_the_cell": {"Ge": 42, "Sb": 26, "Se": 35}, "density_g_per_cm3": 5.335, "youngs_modulus_gpa": 38.761, "mean_coordination": 3.049, "mean_bond_length_angstrom": 2.579, "formation_energy_ev_per_atom": -0.025, "static_dielectric_constant": 28.169, "refractive_index": 4.471, "tauc_gap_ev": 0.636, "bulk_modulus_gpa": 28.62, "shear_modulus_gpa": 15.209, "electronic_dielectric_constant": 17.173, "hse06_gap_between_levels_at_gamma_ev": 0.655, "failures": [], "structure_from_the_learned_potential": {"cubic_cell_side_angstrom": 14.107, "positions_angstrom": {"Ge": [[13.886, 6.14, 9.918], [8.36, 10.541, 1.385], [5.833, 3.373, 5.475], [0.776, 7.436, 8.031], [4.783, 5.524, 2.468], [14.079, 2.267, 8.256], [9.006, 3.57, 11.659], [1.264, 2.468, 6.091], [7.968, 3.7, 1.656], [5.29, 10.162, 10.198], [3.587, 8.207, 10.243], [10.492, 6.934, 1.144], [10.392, 3.754, 9.559], [8.477, 8.585, 12.233], [1.484, 0.998, 9.758], [6.539, 10.183, 12.322], [4.771, 12.542, 9.7], [2.628, 6.222, 6.638], [11.828, 10.455, 13.232], [3.783, 2.288, 6.452], [0.881, 0.524, 2.49], [7.868, 13.326, 3.496], [7.172, 2.313, 3.65], [7.678, 11.624, 7.208], [13.435, 13.955, 10.222], [12.854, 3.892, 9.789], [7.263, 11.278, 4.745], [13.29, 2.971, 12.018], [7.434, 3.71, 7.354], [6.006, 3.78, 9.408], [3.748, 1.283, 0.316], [2.218, 12.701, 12.109], [13.222, 8.647, 6.504], [9.953, 9.104, 0.084], [8.126, 6.118, 1.027], [0.87, 12.257, 1.547], [9.554, 2.413, 7.619], [7.278, 9.744, 8.78], [1.654, 2.379, 11.801], [3.643, 3.45, 12.967], [12.864, 9.88, 2.604], [11.443, 11.25, 6.228]], "Sb": [[8.836, 0.576, 9.416], [9.672, 2.381, 13.97], [10.019, 6.225, 8.645], [11.622, 4.557, 13.715], [10.789, 11.784, 11.162], [12.504, 1.224, 1.8], [6.157, 8.277, 6.815], [2.443, 12.941, 8.435], [3.924, 10.142, 6.485], [3.842, 7.749, 13.452], [9.712, 9.248, 9.963], [12.048, 0.501, 4.601], [13.113, 4.023, 2.036], [14.087, 9.167, 12.538], [7.818, 5.878, 12.469], [5.747, 10.893, 0.713], [11.947, 3.441, 5.977], [10.675, 4.23, 3.474], [6.353, 13.799, 7.958], [10.759, 7.067, 3.855], [5.9, 7.653, 1.452], [3.904, 13.789, 6.087], [5.134, 5.311, 11.476], [2.438, 8.348, 1.862], [1.982, 5.5, 13.487], [6.578, 13.523, 13.774]], "Se": [[8.23, 5.889, 6.802], [9.044, 12.919, 1.431], [11.22, 12.151, 4.041], [0.735, 0.225, 4.992], [7.92, 12.161, 11.956], [14.063, 8.118, 0.912], [1.928, 5.458, 10.764], [5.5, 3.607, 1.195], [3.887, 2.822, 8.804], [7.14, 2.126, 10.893], [4.558, 6.802, 8.276], [8.932, 0.976, 4.735], [11.987, 5.846, 7.02], [13.278, 11.588, 10.287], [10.794, 9.006, 6.59], [2.494, 11.32, 0.092], [13.738, 11.01, 6.682], [2.406, 5.715, 2.437], [5.586, 5.602, 4.708], [9.893, 12.514, 7.58], [8.578, 9.647, 3.625], [2.559, 8.303, 5.277], [12.071, 0.859, 11.943], [4.548, 13.727, 11.803], [12.682, 12.172, 0.66], [1.466, 0.553, 13.477], [5.009, 10.887, 4.156], [12.483, 0.463, 8.067], [12.527, 7.334, 11.523], [1.736, 9.355, 9.099], [2.658, 2.074, 2.399], [0.846, 10.876, 3.437], [13.338, 7.687, 4.197], [5.885, 0.402, 2.943], [0.277, 4.228, 4.909]]}}, "structure_relaxed_by_dft": {"cubic_cell_side_angstrom": 14.087, "positions_angstrom": {"Ge": [[13.819, 6.1, 9.845], [8.45, 10.563, 1.323], [5.74, 3.253, 5.459], [0.868, 7.373, 8.003], [4.675, 5.478, 2.486], [13.993, 2.256, 8.272], [8.919, 3.553, 11.68], [1.209, 2.411, 6.106], [7.831, 3.782, 1.714], [5.371, 10.216, 10.043], [3.782, 8.185, 10.131], [10.416, 6.893, 1.219], [10.318, 3.688, 9.567], [8.506, 8.562, 12.153], [1.501, 0.978, 9.697], [6.583, 10.177, 12.233], [4.837, 12.62, 9.568], [2.805, 6.2, 6.589], [11.852, 10.396, 13.126], [3.711, 2.111, 6.413], [0.845, 0.49, 2.433], [7.903, 13.347, 3.425], [7.134, 2.322, 3.64], [7.766, 11.74, 7.155], [13.451, 13.901, 10.277], [12.789, 3.853, 9.863], [7.346, 11.328, 4.702], [13.316, 2.955, 12.101], [7.394, 3.485, 7.319], [5.897, 3.819, 9.327], [3.775, 1.201, 0.239], [2.345, 12.548, 12.076], [13.256, 8.689, 6.531], [9.987, 9.045, 0.033], [8.003, 6.193, 1.08], [0.871, 12.203, 1.536], [9.502, 2.141, 7.791], [7.395, 9.787, 8.665], [1.651, 2.333, 11.739], [3.601, 3.38, 12.919], [12.794, 9.853, 2.611], [11.511, 11.383, 6.261]], "Sb": [[8.696, 0.485, 9.776], [9.523, 2.485, 14.065], [9.7, 6.144, 8.68], [11.458, 4.68, 13.713], [10.825, 11.74, 11.058], [12.449, 1.222, 1.676], [6.352, 8.298, 6.659], [2.414, 12.875, 8.421], [4.099, 10.152, 6.462], [3.682, 7.752, 13.471], [9.805, 9.204, 9.879], [12.071, 0.669, 4.548], [13.0, 4.023, 2.006], [0.046, 9.14, 12.467], [7.729, 5.896, 12.49], [5.822, 10.874, 0.673], [11.932, 3.641, 6.159], [10.635, 4.253, 3.594], [6.438, 13.951, 7.847], [10.727, 7.066, 3.959], [5.728, 7.69, 1.503], [3.818, 13.59, 6.04], [5.003, 5.319, 11.472], [2.297, 8.271, 1.937], [1.897, 5.418, 13.488], [6.542, 13.57, 13.755]], "Se": [[8.195, 5.67, 6.634], [9.087, 12.934, 1.379], [11.258, 12.309, 4.055], [0.647, 0.201, 4.925], [8.028, 12.11, 12.051], [13.922, 8.064, 0.886], [1.895, 5.459, 10.773], [5.418, 3.623, 1.144], [3.727, 2.929, 8.703], [6.971, 2.175, 10.952], [4.763, 6.821, 8.145], [8.941, 1.026, 4.645], [11.834, 6.058, 7.228], [13.324, 11.508, 10.203], [10.82, 9.161, 6.565], [2.617, 11.315, 0.186], [13.809, 11.056, 6.684], [2.293, 5.62, 2.443], [5.501, 5.514, 4.711], [9.954, 12.722, 7.505], [8.698, 9.712, 3.567], [2.672, 8.324, 5.296], [12.178, 0.778, 12.083], [4.605, 13.725, 11.756], [12.642, 12.033, 0.7], [1.528, 0.444, 13.378], [5.09, 10.839, 4.086], [12.347, 0.488, 8.195], [12.534, 7.345, 11.484], [1.801, 9.262, 9.153], [2.683, 1.953, 2.354], [0.821, 10.839, 3.444], [13.324, 7.641, 4.245], [5.885, 0.39, 2.899], [0.205, 4.262, 5.013]]}}, "run_times": ["melt and quench on a learned NEP in LAMMPS, and an anneal on PET-MAD-S 1.6, 6 runs (97 to 103 atoms): 1,240 to 1,433 s each on 4 vCPUs (AMD EPYC).", "r²SCAN+rVV10 relaxation in VASP, 6 runs (97 to 103 atoms): 465 to 1,070 s each on 16 vCPUs (AMD EPYC, Intel Xeon).", "r²SCAN response to a field in VASP, 3 runs (97 to 103 atoms): 1,191 to 3,848 s each on 16 vCPUs (Intel Xeon).", "r²SCAN+rVV10 force constants in VASP, 3 runs (97 to 103 atoms): 373 to 475 s each on 16 vCPUs (AMD EPYC, Intel Xeon).", "r²SCAN+rVV10 elastic constants in VASP, 6 runs (97 to 103 atoms): 737 to 1,288 s each on 16 vCPUs (AMD EPYC, Intel Xeon).", "HSE06 levels in VASP, 4 runs (97 to 103 atoms): 100 to 215 s each on 16 vCPUs (AMD EPYC, Intel Xeon).", "r²SCAN optical spectrum in VASP, 4 runs (97 to 103 atoms): 411 to 684 s each on 16 vCPUs (AMD EPYC).", "r²SCAN response to a field in VASP, with no result: 63 s on 16 vCPUs (AMD EPYC)."]}